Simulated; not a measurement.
{"formula": "Hg2ZnO3", "space_group": "Cmc2_1", "property": "orbital make-up of the electronic states", "method": {"name": "r²SCAN, with Löwdin's projections of the states", "program": "our DFT code", "known_error": "In our tests on 61 crystals, our DFT code and VASP agreed within 0.05 eV on a centre and 1 point on a share nine times in ten, but another choice of orbitals often changes a share by 10 to 60% of itself, and typically moves a centre by 0.1 eV, or by 0.3 for an early metal's d and 0.7 for a metal's p."}, "notes": ["Our DFT code projects the states on free atoms' orbitals, made orthogonal by Löwdin's method, and our own script averages over energy, so counts and shares are approximate.", "A shell's centre is the mean energy of the middle 80% of its filled states, over all its element's atoms, and its marks are the means around their 10% and 90% points. Its count includes its share of the bonds, so a formally empty shell has one too.", "What a shell has below the lowest energy that is counted, as in the 2s bands of N, O and F, is left out, so its count can be short.", "In our tests against measurement (in arXiv:1505.05245 and arXiv:2007.11150), r²SCAN put the d states of Zn and Cd 1.6 to 3.2 eV too high.", "Energies are from the Fermi level, and states are counted down to −12 eV, or −17 for Hg 5d and Zn 3d. A shell may have gaps between its marks, so its centre is a mean and needn't be a level. Weight in a distant band can pull a mark far out, and the centre too.", "Densities of states are of both spins, and are converged to about 5%, except beside narrow peaks and in dips. Those at the Fermi level are averaged over about 0.1 eV, so beside a steep edge they take in its tail.", "The rest of the states lies in shells that aren't named, such as most elements' outer s, or in no orbital, as between the atoms. Most metals' empty p shells aren't projected on, so their neighbours' counts and shares take in part of that weight.", "These states are calculated without spin–orbit coupling, which would split Hg 5d."], "caution": "The crystal's structure or ground state is in some doubt; see the notes after the results.", "values": {"filled_shells": {"Hg 5d": {"electrons_per_atom": 9.9, "centre_eV": -5.38, "lower_mark_eV": -6.4, "upper_mark_eV": -2.9}, "Zn 3d": {"electrons_per_atom": 9.9, "centre_eV": -4.64, "lower_mark_eV": -5.9, "upper_mark_eV": -2.4}, "O 2p": {"electrons_per_atom": 5.2, "centre_eV": -2.86, "lower_mark_eV": -6.2, "upper_mark_eV": -0.7}}, "states_at_the_fermi_level_per_eV_per_atom": 0.022, "mean_states_per_eV_per_atom_in_ranges_from_the_fermi_level": {"−1.5 to 0 eV": 0.82, "−0.3 to 0 eV": 0.14, "0 to 0.3 eV": 0.012, "0 to 1.5 eV": 0.043}, "shares_at_the_fermi_level_percent": {"O 2p": 73, "Hg 5d": 14, "Zn 3d": 9, "the rest": 3}, "states_at_the_fermi_level_per_eV_per_atom_of_its_element": {"Hg 5d": 0.009, "Zn 3d": 0.013, "O 2p": 0.033}}, "structure": {"cell": {"a": 10.633, "b": 6.261, "c": 5.542}, "sites": [["Hg", "8b", 0.161, 0.1674, 0], ["Zn", "4a", 0, 0.3431, 0.484], ["O", "4a", 0, 0.3736, 0.1298], ["O", "8b", 0.1503, 0.1827, 0.5757]], "relaxed_in": "r²SCAN", "starting_structure": "a calculated one from the Alexandria database"}, "ground_state": {"method": "r²SCAN", "program": "our DFT code", "energy_above_hull_meV_per_atom": 115, "magnetic_order": "none"}, "notes_on_the_results": {"notes": ["Within 1.5 eV of the Fermi level the density of states, per eV and atom and averaged over about 0.1 eV, is highest (1.49) at −0.95 eV. It stays above half of that from −2.12 to −0.58 eV. Within 1.5 eV of the Fermi level it is lowest (0.013) at +0.10 eV.", "The remaining notes are on the crystal's structure and ground state.", "The ground state's bands, in r²SCAN, touch or overlap only slightly, and that functional can close a real gap."]}, "run_times": {"this_property": ["Our DFT code, r²SCAN single point with density of states (12 atoms, 7×7×7 k-mesh, 12×12×12 k-mesh for the density of states): 30 s on 16 vCPUs (AMD EPYC)."]}}